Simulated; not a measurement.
{"formula": "Cs2(HF)(HF2)Cl", "space_group": "Fmm2", "property": "refractive index and optical absorption", "method": {"name": "r²SCAN by independent particles, moved to HSE06's gap, without excitons, local fields, phonons or spin–orbit coupling", "program": "dft", "known_error": "In our tests on 54 crystals with direct gaps over 1.2 eV, it missed the refractive index measured below the gap by 3% on average, while Abbe numbers were about a quarter too high, and absorption near the edge was often only half the measured."}, "notes": ["The onsets rest on HSE06's gap, which is too narrow in such halides, and leave out excitons, which lower a real edge and so take back part of that error. In our tests on five, that gap lay from 1.5 eV under the measured edge of absorption to 0.3 above it.", "The remaining notes are on the crystal's structure and ground state.", "The gap of a halide in r²SCAN is typically 25 to 35% too narrow, by our tests."], "structure": {"cell": {"a": 8.12, "b": 9.411, "c": 8.918}, "sites": [["Cs", "8b", 0.25, 0.25, 0], ["H", "4a", 0, 0, 0.1431], ["H", "4a", 0, 0, 0.7275], ["Cl", "4a", 0, 0, 0.3385], ["F", "4a", 0, 0, 0.031], ["F", "8c", 0, 0.1218, 0.7259]], "relaxed_in": "r²SCAN", "starting_structure": "a calculated one from the Open Quantum Materials Database"}, "values": {"refractive_index_at_long_wavelengths": 1.5, "electronic_permittivity": 2.26, "refractive_index_at_589_nm": 1.51, "refractive_index_at_589_nm_by_polarisation": {"along a": 1.5, "along b": 1.51, "along c": 1.52}, "birefringence_at_long_wavelengths": 0.024, "birefringence_at_589_nm": 0.024, "abbe_number": 67, "onset_of_direct_absorption_at_1_per_μm_eV": 7.2, "onset_above_band_gap_eV": 0.12, "onset_of_direct_absorption_at_10_per_μm_eV": 8.36, "direct_absorption_at_589_nm_per_μm": 0, "efficiency_of_an_ideal_solar_cell_0.5_μm_thick_by_direct_absorption_percent": 0.0}, "ground_state": {"method": "r²SCAN", "program": "dft", "energy_above_hull_meV_per_atom": 42, "magnetic_order": "none"}, "notes_on_the_results": {"notes": ["Every transition is moved up by 0.77 eV, which makes the least direct gap 7.07 eV, as in HSE06. That is also its band gap.", "The transition across r²SCAN's least direct gap, at Γ, is weak: its Kane energy 2|p|²/m is 0.90 eV, as a mean over polarisations (0.00 along a, 2.7 along b and 0.00 along c). The first transition at that point whose mean Kane energy is 1 eV or more lies 0.10 eV higher.", "Some polarisation reaches 1 per μm at 7.11 eV, and at 7.55 eV all of them do, a spread of 0.44 eV. By axis, it is first reached at 7.19 eV along a, 7.11 eV along b and 7.55 eV along c.", "Up to 14 eV, the mean ε₂, smoothed by 0.1 eV, has a peak of 2.0 at 9.8 eV."]}, "run_times": {"this_property": ["HSE06 single point with band energies (8 atoms, 3×3×3 k-mesh, bands at 4 k-points): 14 s on 16 vCPUs (Intel Xeon).", "r²SCAN single point with independent-particle optics (8 atoms, 5×5×5 k-mesh, 60 bands, k·p interpolation between the k-points): 42 s on 4 vCPUs (Intel Xeon).", "r²SCAN single point with independent-particle optics (8 atoms, 5×5×5 k-mesh, 1 k-point for the optics, 22 empty bands): 17 s on 4 vCPUs (Intel Xeon).", "Together these used 7.7 vCPU-minutes."]}}